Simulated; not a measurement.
{"formula": "PbBi2Se4", "space_group": "R-3m", "property": "electric field gradients and quadrupole couplings", "method": {"name": "r²SCAN+rVV10", "program": "dft", "known_error": "In our tests on 74 crystals, 83 quadrupole couplings of various elements lay typically 10% from the measured ones, and within 25% four times in five, though small ones can be far off."}, "notes": ["The gradients are for atoms at rest. Vzz is the tensor's principal value of largest size. A coupling is the size of eQVzz/h, for the isotope's tabulated quadrupole moment Q (Stone, IAEA, INDC(NDS)-0833, 2021, and for Bi arXiv:2503.19488). A site's number counts its element's sites in the structure's order. The gradients are calculated with harder PAW data than usual, which can change the gradients at elements other than Bi by about a tenth.", "Spin–orbit coupling is left out, which can move the gradients at and beside Pb and Bi. In our tests it moved some heavy elements' by next to nothing, and Bi's in Bi₂Se₃ by over half.", "The remaining notes are on the crystal's structure and ground state.", "The ground state's two gaps alone don't show whether spin–orbit coupling has inverted the bands.", "Without spin–orbit coupling, the gap in r²SCAN+rVV10 of a compound of Pb, Bi or Po can be far wider than the real one, as it is in PbTe and Bi₂Te₃.", "With spin–orbit coupling a gap in r²SCAN+rVV10 is usually too narrow, unless the bands are inverted, so it needn't be nearer the real one than the gap without."], "values": {"sites": {"Pb": {"Vzz_1e21_V_per_m2": -1.35, "asymmetry": 0.0}, "Bi": {"Vzz_1e21_V_per_m2": 0.81, "asymmetry": 0.0, "Vzz_axis": "along c", "isotope": "209Bi", "quadrupole_coupling_size_MHz": 8.26, "highest_NQR_line_MHz": 1.38}, "Se1": {"Vzz_1e21_V_per_m2": -5.31, "asymmetry": 0.0}, "Se2": {"Vzz_1e21_V_per_m2": 5.46, "asymmetry": 0.0}}}, "structure": {"cell": {"a": 4.193, "c": 39.977}, "sites": [["Pb", "3a", 0, 0, 0], ["Bi", "6c", 0, 0, 0.4275], ["Se", "6c", 0, 0, 0.1321], ["Se", "6c", 0, 0, 0.2872]], "relaxed_in": "r²SCAN+rVV10", "starting_structure": "a calculated one from the Materials Project"}, "ground_state": {"method": "r²SCAN+rVV10", "program": "dft", "energy_above_hull_meV_per_atom": 1, "magnetic_order": "none"}, "notes_on_the_results": {"notes": ["By Löwdin's projections, Bi's p orbital along the axis of Vzz holds 0.77 electrons, and the two across it 0.78 each on average. These counts move charge from anions to cations, so they compare only between sites with like neighbours, and to about 0.03 electron. In our tests an imbalance of under 0.2 electron followed the gradient poorly."]}, "run_times": {"this_property": ["r²SCAN+rVV10 single point with electric field gradients (7 atoms, 196 k-points, 800 eV cutoff): 62 s on 4 vCPUs (Intel Xeon).", "r²SCAN+rVV10 single point (7 atoms, 196 k-points): 11 s on 4 vCPUs (Intel Xeon).", "Together these used 4.9 vCPU-minutes."]}}